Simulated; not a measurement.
{"formula": "LuTaO4", "space_group": "C2/c", "property": "point defect", "of": {"defect": "interstitial O"}, "method": {"name": "HSE06 supercell at one k-point, with the atoms held where r²SCAN left them after a search in PBEsol, and corrected for its size", "program": "VASP 6.6.1, with our DFT code for the band gap and the permittivities, and pydefect 0.10.1 for the correction", "known_error": "This sort of defect wasn't checked systematically, but donors' levels deeper than 0.1 eV were 0.3 eV from measured ones on average, and anion vacancies' 0.5 eV."}, "notes": ["Charges from +2 to −2 were calculated, in a supercell of 60 atoms whose images lie 9.7 Å apart. There, at one mean-value k-point, away from Γ, VASP relaxed 17 defect structures with PBEsol, and then, with r²SCAN, the best at each charge that the defect held. A relaxation stops, often at its first step in the second functional, once it is predicted to gain under 4 meV more in the first or 8 meV in the second, and that gain is counted. One that runs out of steps may have up to 50 meV left. The size correction (after Kumagai and Oba) uses a static permittivity of 14 to 29 by axis.", "Only its likeliest places were calculated, so a lower one may have been missed. Only the nearest neighbours are listed, so longer bonds may be left out.", "In such a compound of Ta, HSE06's gap may be too wide as well as too narrow, and the levels' depths err with it.", "The remaining notes are on the crystal's structure and ground state.", "In a wide-gap oxide of Ti, V, Nb, Ta, Mo or W, the gap in r²SCAN is typically 0 to 15% below the measured edge of absorption, by our tests."], "caution": "Some of these results are doubtful; see the notes after them.", "structure": {"cell": {"a": 6.918, "b": 10.831, "c": 5.025, "beta": 131.04}, "sites": [["Lu", "4e", 0, 0.1314, 0.25], ["Ta", "4e", 0, 0.6033, 0.25], ["O", "8f", 0.1612, 0.2887, 0.6608], ["O", "8f", 0.246, 0.4684, 0.2173]], "relaxed_in": "r²SCAN", "starting_structure": "a calculated one from the Materials Project"}, "values": {"host_band_gap_eV": 5.72, "stable_charges": [2, 0, -2], "transition_levels": [{"charges": "+2/0", "above_valence_band_eV": 0.77, "below_conduction_band_eV": 4.95}, {"charges": "0/-2", "above_valence_band_eV": 2.9, "below_conduction_band_eV": 2.82}]}, "ground_state": {"method": "r²SCAN", "program": "our DFT code", "energy_above_hull_meV_per_atom": 0, "magnetic_order": "none"}, "notes_on_the_results": {"notes": ["VASP then ran HSE06 on six of the defect's structures and on the perfect cell, with the atoms held. Those are the states that were stable in r²SCAN or might become so, and the hybrid hasn't tested any other charge. The valence-band top is the perfect cell's highest level, moved by r²SCAN's step from its k-point to the true top, and the gap of 5.7 eV is HSE06's by our DFT code. These values leave out spin–orbit coupling, which narrows the ground state's gap by 0.05 eV.", "As the Fermi level rises through the gap, the defect's charge goes from +2 to 0, then −2. (+2/0) lies 0.77 eV above the valence-band top and 4.95 eV below the conduction-band bottom. It takes more than one electron at once (negative U), and there the charge +1 lies 0.16 eV higher. (0/−2) lies 2.90 eV above the valence-band top and 2.82 eV below the conduction-band bottom. It takes more than one electron at once (negative U), and there the charge −1 lies 0.17 eV higher.", "Counting from the valence-band top, the study from r²SCAN's energies, in the same gap, has (+2/+1) at 0.48 eV; (+1/0) at 0.87 eV; (0/−2) at 2.80 eV.", "At a charge of −2, it has 1 Ta at 2.01 Å, 3 O at 2.26 to 2.40 Å and 3 Lu at 2.33 to 2.42 Å, and one O atom has moved 0.8 Å away from it. At a charge of 0, it has 1 O at 1.50 Å. At a charge of +2, it has 2 O at 1.44 to 1.51 Å.", "At a charge of +1, HSE06 leaves a force of 2.1 eV/Å, net of any in the perfect cell, on an atom of a localised state that misses being stable by 0.16 eV, so that state might gain up to some tenths of an eV by relaxing.", "Another form of this crystal is 3 meV per atom lower, so this one may be unstable to a distortion that this supercell can't hold."]}, "run_times": {"this_property": ["Our DFT code, r²SCAN single point (12 atoms, 75 k-points): 8 s on 4 vCPUs (AMD EPYC).", "Our DFT code, HSE06 single point with band energies (12 atoms, 45 k-points, bands at 4 k-points): 45 s on 16 vCPUs (AMD EPYC).", "Our DFT code, r²SCAN single point with band energies (12 atoms, 147 k-points, bands at 4 k-points): 12 s on 4 vCPUs (AMD EPYC).", "Our DFT code, r²SCAN DFPT Γ-point phonons, permittivity and Born charges with their ground state (12 atoms, 75 k-points, further k-points of its own for the field's response): 20 s on 16 vCPUs (AMD EPYC).", "pydefect, finite-size charge corrections, 28 runs: 2 to 4 s each on 4 vCPUs (AMD EPYC), summing to 69 s.", "Its runs, timed or not, include those on the perfect crystal, and the semilocal search for the defect's structures."]}}